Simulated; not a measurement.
{"formula": "La3AlS6", "space_group": "Cmc2_1", "property": "Seebeck coefficient against doping and temperature", "of": {"carriers": "electrons"}, "method": {"name": "Boltzmann equation at a constant relaxation time, on r²SCAN's bands with spin–orbit coupling and without rVV10", "program": "The DFT code and BoltzTraP2 26.3.1", "known_error": "In our only tests with gaps over 1 eV in r²SCAN, on three oxides and TiCoSb, whose gaps reach 2.2 eV, it fell short of all 14 measured coefficients, typically by a third."}, "notes": ["BoltzTraP2 interpolated the bands from 142 k-points that symmetry leaves distinct, and misses further points near the edges by about 2 meV.", "Each mass is that of one parabolic band with as many electrons and the same conductivity or Seebeck coefficient.", "The values without an axis are for grains of all orientations side by side.", "While one sign of carrier conducts, the coefficient depends on how the relaxation time changes with energy, and not on its length. The second set of values has scattering in proportion to the density of states, which in doped crystals missed measurements by more, nearly always falling short, and sometimes had the wrong sign.", "The highest power factor is sought among the dopings of 10¹⁷ to 10²¹ per cm³ that give the coefficient the carriers' own sign, and leave the Fermi level within 0.5 eV of the gap.", "Doping only moves the Fermi level in the static crystal's bands, which is crude at 10²¹ per cm³. Phonon drag and polarons are left out, and whether the crystal can be so doped or so heated isn't calculated.", "The remaining notes are on the crystal's structure and ground state.", "The gap in r²SCAN+rVV10 is typically 20 to 30% too narrow, by our tests."], "structure": {"cell": {"a": 11.137, "b": 13.865, "c": 6.699}, "sites": [["La", "4a", 0, 0.1043, 0], ["La", "8b", 0.1857, 0.3983, 0.07], ["Al", "4a", 0, 0.3037, 0.6166], ["S", "4a", 0, 0.2841, 0.2827], ["S", "4a", 0, 0.4567, 0.744], ["S", "8b", 0.1596, 0.2391, 0.7747], ["S", "8b", 0.1606, 0.0219, 0.2862]], "relaxed_in": "r²SCAN+rVV10", "starting_structure": "a calculated one from the Open Quantum Materials Database"}, "values": {"net_doping_per_cm3": [1e+18, 1e+19, 1e+20, 1e+21], "seebeck_coefficient_microvolt_per_K": {"300 K": [-552, -355, -167, -43], "600 K": [-636, -438, -244, -73], "900 K": [-682, -484, -287, -102]}, "seebeck_coefficient_with_scattering_by_density_of_states_microvolt_per_K": {"300 K": [-507, -311, -125, 10], "600 K": [-582, -384, -189, -18], "900 K": [-630, -431, -235, -53]}, "seebeck_coefficient_by_axis_microvolt_per_K": {"a": {"300 K": [-550, -352, -165, -40], "600 K": [-631, -433, -239, -61], "900 K": [-671, -473, -276, -81]}, "b": {"300 K": [-542, -345, -155, -6], "600 K": [-614, -416, -220, -50], "900 K": [-663, -464, -268, -93]}, "c": {"300 K": [-589, -391, -198, -74], "600 K": [-684, -486, -291, -121], "900 K": [-737, -539, -342, -158]}}, "conductivity_over_relaxation_time_1e18_per_ohm_m_s": {"300 K": [0.024, 0.24, 2.3, 16], "600 K": [0.02, 0.2, 1.9, 13], "900 K": [0.015, 0.15, 1.4, 10]}, "conductivity_over_relaxation_time_by_axis_1e18_per_ohm_m_s": {"a": {"300 K": [0.051, 0.51, 4.9, 32], "600 K": [0.041, 0.4, 3.9, 25], "900 K": [0.03, 0.29, 2.8, 19]}, "b": {"300 K": [0.014, 0.14, 1.3, 5.6], "600 K": [0.0099, 0.098, 0.92, 4.7], "900 K": [0.0068, 0.067, 0.64, 3.9]}, "c": {"300 K": [0.0076, 0.077, 0.84, 9.6], "600 K": [0.0086, 0.087, 0.88, 8.6], "900 K": [0.0083, 0.083, 0.83, 7.8]}}, "fermi_level_above_the_conduction_band_bottom_eV": {"300 K": [-0.1, -0.04, 0.03, 0.18], "600 K": [-0.27, -0.15, -0.02, 0.16], "900 K": [-0.46, -0.28, -0.1, 0.13]}, "conductivity_mass_in_electron_masses": {"300 K": [1.2, 1.2, 1.2, 1.8], "600 K": [1.4, 1.4, 1.5, 2.2], "900 K": [1.9, 1.9, 2.0, 2.7]}, "seebeck_mass_in_electron_masses": {"300 K": [1.6, 1.6, 1.5, 1.4], "600 K": [1.5, 1.5, 1.5, 1.3], "900 K": [1.4, 1.4, 1.4, 1.2]}, "highest_power_factor_over_relaxation_time_1e10_W_per_m_K2_s": {"300 K": 6.6, "600 K": 13, "900 K": 15}, "doping_at_that_power_factor_per_cm3": {"300 K": 1e+20, "600 K": 3e+20, "900 K": 3e+20}, "seebeck_coefficient_at_that_power_factor_microvolt_per_K": {"300 K": -150, "600 K": -171, "900 K": -186}, "gap_of_these_bands_eV": 2.54}, "ground_state": {"method": "r²SCAN+rVV10", "program": "dft", "energy_above_hull_meV_per_atom": 18, "magnetic_order": "none"}, "notes_on_the_results": {"notes": ["The bands have a gap of 2.54 eV, against a gap of 2.55 eV without spin–orbit coupling. r²SCAN puts empty f bands too low and filled ones too high, so these results would be unreliable if the narrow f bands of La lay near a band edge, which this calculation doesn't tell.", "Within 0.3 eV of their bottom, the conduction bands have minima at the zone-boundary point k = (0, 1, 0) (one valley) and at the zone-boundary point k = (0, 0, 0.5) (one valley, 0.24 eV higher). Here k is in the reciprocal axes of the conventional cell. Valleys with a barrier of under 15 meV between them count as one."]}, "run_times": {"this_property": ["r²SCAN single point (20 atoms, 16 k-points): 13 s on 4 vCPUs (AMD EPYC).", "r²SCAN single point (20 atoms, 90 k-points): 18 s on 16 vCPUs (AMD EPYC).", "r²SCAN single point with band energies, 2 runs (20 atoms, 16 k-points): 15 s (bands at 26 k-points) and 20 s (bands at 47 k-points) on 16 vCPUs (AMD EPYC).", "r²SCAN+SOC single point with band energies, 3 runs (20 atoms, 16 k-points): from 83 s (bands at 24 k-points) to 3.5 min (bands at 107 k-points) on 16 vCPUs (Intel Xeon), summing to 7.7 min.", "BoltzTraP2, band interpolation and Boltzmann transport (20 atoms, 56 bands, 142 irreducible k-points): 6 s on 4 vCPUs (AMD EPYC).", "BoltzTraP2, band interpolation and search for valleys (20 atoms, 56 bands, 142 irreducible k-points): 2 s on 4 vCPUs (AMD EPYC).", "Together these used 2.3 vCPU-hours."]}}